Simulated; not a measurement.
{"formula": "Ag2CdSiSe3S", "space_group": "Cm", "property": "point defect", "of": {"defect": "Se vacancy", "site": ["Se", "2a", 0.6703, 0, 0.2408]}, "method": {"name": "DD-RSH-CAM supercell at one k-point, with the atoms held where r²SCAN+rVV10 left them after a search in PBEsol, and corrected for its size", "program": "VASP 6.6.1, with our DFT code for the band gap and the permittivities, and pydefect 0.10.1 for the correction", "known_error": "Seven anion vacancies' levels were 0.2 eV from measured ones on average."}, "notes": ["Charges from +2 to −2 were calculated, in a supercell of 48 atoms whose images lie 10.8 Å apart. There, at one mean-value k-point, away from Γ, VASP relaxed 16 defect structures with PBEsol, and then, with r²SCAN+rVV10, the best at each charge that the defect held. A relaxation stops, often at its first step in the second functional, once it is predicted to gain under 4 meV more in the first or 8 meV in the second, and that gain is counted. One that runs out of steps may have up to 50 meV left. The size correction (after Kumagai and Oba) uses a static permittivity of 8.9 to 10.6 by axis. Of two sites it is on the one that is lowest at a charge of +2, by 0.04 eV in PBEsol. Its other charges were started only there, and on another site its levels may differ.", "Only the nearest neighbours are listed, so longer bonds may be left out.", "The remaining notes are on the crystal's structure and ground state.", "r²SCAN+rVV10 puts Cu's and Ag's filled d levels too high, so such a compound's gap is typically 0.6 to 1.1 eV too narrow, and can close."], "caution": "Some of these results are doubtful; see the notes after them.", "structure": {"cell": {"a": 8.05, "b": 8.149, "c": 7.134, "beta": 123.69}, "sites": [["Ag", "4b", 0, 0.2303, 0], ["Cd", "2a", 0.5122, 0, 0.4839], ["Si", "2a", 1.0114, 0, 0.4836], ["Se", "2a", 0.6703, 0, 0.2408], ["Se", "4b", 0.1157, 0.2221, 0.7178], ["S", "2a", 0.1257, 0, 0.2758]], "relaxed_in": "r²SCAN+rVV10", "starting_structure": "a calculated one from the Open Quantum Materials Database"}, "values": {"host_band_gap_eV": 1.92, "stable_charges": [2, 0, -1, -2], "transition_levels": [{"charges": "+2/0", "above_valence_band_eV": 0.68, "below_conduction_band_eV": 1.24}, {"charges": "0/-1", "above_valence_band_eV": 1.52, "below_conduction_band_eV": 0.39}, {"charges": "-1/-2", "above_valence_band_eV": 1.81, "below_conduction_band_eV": 0.1}]}, "ground_state": {"method": "r²SCAN+rVV10", "program": "our DFT code", "energy_above_hull_meV_per_atom": 43, "magnetic_order": "none"}, "notes_on_the_results": {"notes": ["VASP then ran DD-RSH-CAM on five of the defect's structures and on the perfect cell, with the atoms held. Those are the states that were stable in r²SCAN or might become so, and the hybrid hasn't tested any other charge. The valence-band top is the perfect cell's highest level, moved by r²SCAN's step from its k-point to the true top, and the gap of 1.9 eV is DD-RSH-CAM's by our DFT code. DD-RSH-CAM's share of exact exchange falls from 100% at short range to 15% at long range, which is the inverse of the crystal's electronic permittivity, and is half way between at 0.4 Å.", "As the Fermi level rises through the gap, the defect's charge goes from +2 to 0, then −1, then −2. (+2/0) lies 0.68 eV above the valence-band top and 1.24 eV below the conduction-band bottom. It takes more than one electron at once (negative U), and there the charge +1 lies 0.25 eV higher. (0/−1) lies 1.52 eV above the valence-band top and 0.39 eV below the conduction-band bottom. (−1/−2) lies 1.81 eV above the valence-band top and 0.10 eV below the conduction-band bottom.", "Counting from the valence-band top, the study from r²SCAN+rVV10's energies, in HSE06's gap of 1.5 eV, has (+2/0) at 0.20 eV; (0/−1) at 1.15 eV; (−1/−2) at 1.45 eV. That puts (+2/0) 1.32 eV, (0/−1) 0.37 eV and (−1/−2) 0.06 eV below HSE06's conduction-band bottom.", "At a charge of +2, its nearest Si (at first 2.29 Å away) moves about 0.7 Å outwards, its 2 nearest Ag (at first 2.65 Å away) move about 0.7 Å outwards, and its nearest Cd (at first 2.66 Å away) moves about 0.8 Å outwards. At a charge of 0, one Ag atom nearby moves 1.8 Å towards the site, and then has 1 Si at 2.56 Å, 1 S at 2.57 Å, 1 Ag at 2.68 Å and 1 Cd at 3.08 Å, while one other Ag atom moves 1.7 Å towards the site. At a charge of −1, with one unpaired electron and 57% of the atoms' spin on one Cd, one Si and two Ag, one Ag atom nearby moves 1.7 Å towards the site, and then has 1 S at 2.56 Å, 1 Si at 2.63 Å, 1 Ag at 2.64 Å and 1 Cd at 2.85 Å, while one other Ag atom moves 1.7 Å towards the site. At a charge of −2, one Ag atom nearby moves 1.8 Å towards the site, and then has 1 Si at 2.48 Å, 1 S at 2.69 Å, 1 Cd at 2.73 Å and 1 Ag at 2.76 Å, while one other Ag atom moves 1.0 Å towards the site.", "That near the conduction-band bottom, and at so high a charge, (−1/−2) may not lie in the gap at all, given the error of the correction for the cell's size."]}, "run_times": {"this_property": ["Our DFT code, r²SCAN DFPT permittivity and Born charges with their ground state (8 atoms, 128 k-points, 432-point k-mesh for the density and further k-points of its own for the field's response): 2.3 min on 16 vCPUs (AMD EPYC).", "Our DFT code, RPA@r²SCAN dielectric matrix at one q-point with its ground state (8 atoms, 4 k-points, 812 empty bands, 150 eV screening cutoff): 22 s on 16 vCPUs (AMD EPYC).", "Our DFT code, DD-RSH-CAM single point (8 atoms, 75 k-points): 84 s on 16 vCPUs (AMD EPYC).", "Our DFT code, DD-RSH-CAM's screened stand-in single point with band energies (8 atoms, 75 k-points, bands at 2 k-points): 2.0 min on 16 vCPUs (AMD EPYC).", "Our DFT code, r²SCAN single point, 2 runs (8 atoms): 14 s (60 k-points) and 16 s (200 k-points) on 4 vCPUs.", "Our DFT code, r²SCAN single point with band energies, 3 runs (8 atoms): from 15 s (128 k-points, bands at 10 k-points) to 46 s (128 k-points, bands at 173 k-points) on 4 vCPUs, summing to 81 s.", "Our DFT code, HSE06 single point with band energies (8 atoms, 75 k-points, bands at 2 k-points): 1.7 min on 16 vCPUs (AMD EPYC).", "Our DFT code, r²SCAN DFPT Γ-point phonons, permittivity and Born charges with their ground state (8 atoms, 128 k-points, 432-point k-mesh for the density and further k-points of its own for the field's response): 2.0 min on 16 vCPUs (AMD EPYC).", "pydefect, finite-size charge corrections, 21 runs: 2 to 3 s each on 4 vCPUs (AMD EPYC), summing to 57 s.", "Its runs, timed or not, include those on the perfect crystal, and the semilocal search for the defect's structures."]}}